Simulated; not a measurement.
{"formula": "LiNO3", "space_group": "R-3c", "property": "relaxed structure and ground state", "method": {"name": "PBE", "program": "VASP 6.6.1", "in_general": "The crystal is relaxed with density functional theory in VASP, a plane-wave PAW code, using PBE, a GGA functional, with spin. DFT starts from a learned potential's guess (PET-MAD or PET-OMat) where that lies near the starting structure, and from the starting structure too where the guess goes far. A few collinear magnetic orders are tried wherever a moment survives, and the relaxation keeps the starting symmetry unless such an order lowers it. All this is at 0 K, for perfectly ordered crystals, without zero-point energy, spin–orbit coupling, a Hubbard U or long-range dispersion forces. VASP gives the energies, forces and stresses, and our own optimiser moves the atoms and the cell, with the stress corrected for the finite cutoff."}, "values": {"volume_Å3_per_atom": 10.07, "density_g_per_cm3": 2.27, "formation_energy_eV_per_atom": -0.973, "band_gap_eV": 3.05, "least_direct_gap_eV": 3.42, "magnetic_order": "none"}, "structure": {"cell": {"a": 4.754, "c": 15.431}, "sites": [["Li", "6b", 0, 0, 0], ["N", "6a", 0, 0, 0.25], ["O", "18e", 0.2654, 0, 0.25]], "relaxed_in": "PBE", "starting_structure": "a calculated one from the Materials Project", "before_relaxation": {"space_group": "R-3c", "cell": {"a": 4.655, "c": 14.836}, "sites": [["Li", "6b", 0, 0, 0], ["N", "6a", 0, 0, 0.25], ["O", "18e", 0.2702, 0, 0.25]]}}, "notes_on_the_results": {"notes": ["Relaxed LiNO₃: space group R-3c, 10 atoms in the primitive cell, 10.07 Å³ per atom, 2.27 g/cm³", "Neighbours: Li has 6 O at 2.19 Å [LiO₆ octahedron]. N has 3 O at 1.26 Å. O has 1 N at 1.26 Å and 2 Li at 2.19 Å. The shortest Li–Li distance is 3.76 Å.", "Formation energy: −0.973 eV per atom, from bcc Li (space group Im-3m), N₂ molecules and O₂ molecules.", "Magnetism: no moments survive from a start with parallel spins.", "Band gap (PBE): 3.05 eV, indirect, from a point near k = (0.24, 0.38, 1) to Γ. The least direct gap is 3.42 eV, at the zone-boundary point k = (0, 0.5, 1). Here k is in the reciprocal axes of the conventional cell."]}, "run_times": {"this_calculation": ["VASP, PBE single point, 2 runs (10 atoms): 15 s (200 k-points) and 20 s (4×4×4 k-mesh, spin-polarised, light settings) on 16 vCPUs (AMD EPYC).", "The learned potential PET-OMat, finite-difference Hessian to precondition DFT's relaxation (10 atoms): 9 s on 4 vCPUs (AMD EPYC).", "VASP, PBE relaxation (10 atoms, 4×4×4 k-mesh, 3 steps): 34 s on 16 vCPUs (AMD EPYC).", "VASP, PBE single point with band energies (10 atoms, 108 k-points, bands at 159 k-points): 38 s on 16 vCPUs (AMD EPYC).", "Together these used 29 vCPU-minutes."]}}